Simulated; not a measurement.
{"formula": "TiO2", "space_group": "Pbcn", "property": "refractive index and optical absorption", "method": {"name": "r²SCAN by independent particles, moved to HSE06's gap, without excitons, local fields, phonons or spin–orbit coupling", "program": "dft", "known_error": "In our tests on 54 crystals with direct gaps over 1.2 eV, it missed the refractive index measured below the gap by 3% on average, while Abbe numbers were about a quarter too high, and absorption near the edge was often only half the measured."}, "notes": ["The onsets share the error of HSE06's gap. In our tests on 25 oxides of early transition metals to which it gave 2 to 4 eV, HSE06 missed the measured gap, mostly an edge of absorption, by 0.4 eV on average, and was usually too wide.", "The remaining notes are on the crystal's structure and ground state.", "A crystal with this formula and space group has been made, but this one began from another, predicted structure, and needn't have the same arrangement of atoms.", "The gap in r²SCAN is typically 20 to 30% too narrow, by our tests."], "structure": {"cell": {"a": 4.543, "b": 5.512, "c": 14.862}, "sites": [["Ti", "4c", 0, 0.039, 0.25], ["Ti", "8d", -0.0001, 0.3581, 0.0839], ["O", "8d", 0.2073, 0.3687, 0.5299], ["O", "8d", 0.2147, 0.0887, 0.3626], ["O", "8d", 0.2258, 0.3355, 0.1955]], "relaxed_in": "r²SCAN", "starting_structure": "a calculated one from the Materials Project"}, "values": {"refractive_index_at_long_wavelengths": 2.43, "electronic_permittivity": 5.92, "refractive_index_at_589_nm": 2.55, "refractive_index_at_589_nm_by_polarisation": {"along a": 2.53, "along b": 2.5, "along c": 2.61}, "birefringence_at_long_wavelengths": 0.094, "birefringence_at_589_nm": 0.103, "abbe_number": 17, "onset_of_direct_absorption_at_1_per_μm_eV": 3.99, "onset_above_band_gap_eV": 0.3, "onset_of_direct_absorption_at_10_per_μm_eV": 4.26, "direct_absorption_at_589_nm_per_μm": 0, "efficiency_of_an_ideal_solar_cell_0.5_μm_thick_by_direct_absorption_percent": 0.1}, "measured": ["Measured on TiO2 (rutile, P42/mnm): electronic permittivity 7.37 (weighted mean over directions).", "Measured on TiO2 (P42/mnm): electronic permittivity 6.34 (average over crystal directions).", "Measured on TiO2 (phase not stated): refractive index 2.7 (in the visible).", "Measured on TiO2 (rutile, P42/mnm): refractive index 2.6 (in the basal plane, 300 K, visible light).", "Measured on TiO2 (tetragonal): refractive index 2.903 (single crystal, at 589 nm, along c).", "Measured on TiO2 (phase not stated): refractive index 2.9 (at 488 nm, 298 K).", "Measured on TiO2 (rutile, P42/mnm): refractive index 2.52 (at 780 nm, in the basal plane).", "Measured on TiO2 (rutile, P42/mnm): refractive index 2.71 (at 1529.6 nm, along c).", "Measured on TiO2 (anatase, I41/amd): refractive index 2.55 (visible).", "Measured on TiO2 (rutile, P42/mnm): refractive index 2.75 (at 480 nm, in the basal plane).", "Measured on TiO2 (rutile, P42/mnm): refractive index 2.836 (at 690.7 nm, along c).", "Measured on TiO2 (phase not stated): size of the birefringence 0.287 (single crystal).", "Measured on TiO2 (rutile, P42/mnm): size of the birefringence 0.29 (at 589 nm).", "Measured on TiO2 (rutile, P42/mnm): size of the birefringence 0.2871 (single crystal, at 589 nm, positive uniaxial)."], "ground_state": {"method": "r²SCAN", "program": "dft", "energy_above_hull_meV_per_atom": 16, "magnetic_order": "none"}, "notes_on_the_results": {"notes": ["Every transition is moved up by 1.17 eV, which makes the least direct gap 3.70 eV, as in HSE06. That is also its band gap.", "The transition across r²SCAN's least direct gap, at Γ, is forbidden or nearly so: its Kane energy 2|p|²/m is under 0.01 eV. The first transition at that point whose mean Kane energy is 1 eV or more lies 0.77 eV higher.", "The polarisations' onsets lie close together: their spread, from where one reaches 1 per μm to where all do, is 0.08 eV.", "Up to 11 eV, the mean ε₂, smoothed by 0.1 eV, has peaks of 12 at 5.1 eV and 8.3 at 9.2 eV.", "The remaining notes are on the crystal's structure and ground state.", "The crystal lies 16 meV per atom above another structure of this formula, a measured one (COD 7206075) in space group I4_1/amd."]}, "run_times": {"this_property": ["HSE06 single point with band energies (36 atoms, 30 k-points, bands at 7 k-points): 40 s on 16 vCPUs (AMD EPYC).", "r²SCAN single point with independent-particle optics (36 atoms, 50 k-points, 293 bands, k·p interpolation between the k-points): 5.0 min on 4 vCPUs (AMD EPYC).", "r²SCAN single point with independent-particle optics (36 atoms, 50 k-points, 1 k-point for the optics, 112 empty bands): 84 s on 4 vCPUs (AMD EPYC).", "Together these used 36 vCPU-minutes."]}}